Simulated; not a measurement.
{"formula": "C15H13ClN2S", "space_group": "P-1", "property": "refractive index and optical absorption", "method": {"name": "r²SCAN+rVV10 by independent particles, moved to HSE06's gap, without excitons, local fields, phonons or spin–orbit coupling", "program": "dft", "known_error": "In our tests on three crystals of molecules or rare-gas atoms the refractive index was 6 to 9% too high, partly because their relaxed cells are denser than the measured ones."}, "notes": ["Local fields, which are strong in a molecule or a molecular ion, would lower the index most along its bonds, and can halve the birefringence.", "The onsets rest on HSE06's gap, which is too narrow in such crystals, and leave out excitons, which lower a real edge and so take back much of that error, or reverse it. In our two tests, that gap lay 0.3 and 0.4 eV above the measured edge of absorption.", "Coordinates of k are in the reciprocal axes of the conventional cell.", "The remaining notes are on the crystal's structure and ground state.", "In a crystal of molecules, the gap in r²SCAN+rVV10 was typically 35 to 45% narrower than by G₀W₀ in our tests."], "structure": {"cell": {"a": 8.701, "b": 9.034, "c": 9.812, "alpha": 64.98, "beta": 69.22, "gamma": 82.34}, "sites": [["C", "2i", 0.0079, 0.1342, 0.246], ["C", "2i", 0.077, 0.657, 0.1069], ["C", "2i", 0.0859, 0.4214, 0.8105], ["C", "2i", 0.0947, 0.8186, 0.0835], ["C", "2i", 0.1271, 0.586, 0.713], ["C", "2i", 0.2144, 0.5796, 0.0401], ["C", "2i", 0.2445, 0.9022, 0.9967], ["C", "2i", 0.3156, 0.1536, 0.5542], ["C", "2i", 0.3494, 0.4372, 0.7412], ["C", "2i", 0.3649, 0.6619, 0.9519], ["C", "2i", 0.3784, 0.8216, 0.9323], ["C", "2i", 0.3752, 0.455, 0.3786], ["C", "2i", 0.4024, 0.7251, 0.5752], ["C", "2i", 0.4327, 0.2958, 0.4506], ["C", "2i", 0.4816, 0.5867, 0.2846], ["H", "2i", -0.012, 0.8804, 0.1318], ["H", "2i", 0.0543, 0.0149, 0.3068], ["H", "2i", 0.0944, 0.1959, 0.1263], ["H", "2i", 0.1112, 0.8817, 0.7597], ["H", "2i", 0.2033, 0.4558, 0.0532], ["H", "2i", 0.2191, 0.1801, 0.6478], ["H", "2i", 0.2564, 0.0286, 0.9761], ["H", "2i", 0.2566, 0.1281, 0.4847], ["H", "2i", 0.2443, 0.4716, 0.3988], ["H", "2i", 0.3475, 0.8406, 0.5225], ["H", "2i", 0.3784, 0.0445, 0.6111], ["H", "2i", 0.4705, 0.6039, 0.8967], ["H", "2i", 0.4399, 0.7092, 0.2301], ["N", "2i", 0.2222, 0.3316, 0.8261], ["N", "2i", 0.297, 0.5944, 0.6693], ["S", "2i", 0.0142, 0.752, 0.6332], ["Cl", "2i", 0.4312, 0.078, 0.1749]], "relaxed_in": "r²SCAN+rVV10", "starting_structure": "a measured one from the Crystallography Open Database"}, "values": {"refractive_index_at_long_wavelengths": 1.87, "electronic_permittivity": 3.5, "refractive_index_at_589_nm": 1.95, "refractive_index_at_589_nm_by_polarisation": {"at 3° from c": 1.6, "at 33° from b": 1.95, "at 33° from a": 2.23}, "birefringence_at_long_wavelengths": 0.519, "birefringence_at_589_nm": 0.626, "abbe_number": 14, "onset_of_direct_absorption_at_1_per_μm_eV": 3.69, "onset_above_band_gap_eV": 0.06, "onset_of_direct_absorption_at_10_per_μm_eV": 3.87, "direct_absorption_at_589_nm_per_μm": 0, "efficiency_of_an_ideal_solar_cell_0.5_μm_thick_by_direct_absorption_percent": 0.6}, "ground_state": {"method": "r²SCAN+rVV10", "program": "dft", "energy_above_hull_meV_per_atom": 224, "magnetic_order": "none"}, "notes_on_the_results": {"notes": ["Every transition is moved up by 0.69 eV, which makes the least direct gap 3.63 eV, as in HSE06. That is also its band gap.", "The transition across r²SCAN+rVV10's least direct gap, at the zone-boundary point k = (0.5, 0, 0.5), is forbidden or nearly so: its Kane energy 2|p|²/m is under 0.01 eV. The first transition at that point whose mean Kane energy is 1 eV or more lies 0.31 eV higher.", "Some polarisation reaches 1 per μm at 3.67 eV, and at 4.29 eV all of them do, a spread of 0.62 eV. The first polarisation lies at 40° from a and the last at 10° from c, 90° apart.", "Up to 11 eV, the mean ε₂, smoothed by 0.1 eV, has peaks of 4.8 at 4.4 eV and 2.8 at 6.0 eV."]}, "run_times": {"this_property": ["HSE06 single point with band energies (64 atoms, 18 k-points, bands at 7 k-points): 50 s on 32 vCPUs (Intel Xeon).", "r²SCAN+rVV10 single point with independent-particle optics (64 atoms, 36 k-points, 253 bands, k·p interpolation between the k-points): 70 s on 16 vCPUs (Intel Xeon).", "r²SCAN+rVV10 single point with independent-particle optics (64 atoms, 36 k-points, 1 k-point for the optics, 90 empty bands): 49 s on 16 vCPUs (Intel Xeon).", "Together these used 58 vCPU-minutes."]}}